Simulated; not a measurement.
{"material": "VNi₂Ga on AlSb(001)", "family": "metallic compounds on III–V and II–VI semiconductors", "design": {"semiconductor": "AlSb", "face": "(001)", "contact": "VNi2Ga"}, "name": "VNi₂Ga on AlSb(001)", "semiconductor": "AlSb", "semiconductor_face": "(001)", "contact": "VNi2Ga", "contact_structure": "relaxed from COD 1522462", "contact_space_group": "Fm-3m", "spin": "none, so any magnetic order is left out", "terminating_element": null, "segregated_element": null, "method": "Periodic cells of alternating semiconductor and contact, each with two interfaces and its own orientation of the contact, which takes the strain. The learned potential PET-MAD chose each cell's endings and arrangement. Our DFT code then relaxed all but the semiconductor's middle in r²SCAN (PAW, 480 eV). A barrier joins r²SCAN's Fermi level to the bulk's HSE06 band edges through the electrostatic potential in that middle, with spin–orbit coupling in the valence edge. It and the interface energy are means of the cell's two interfaces. The interface energy is against the bulk semiconductor and the strained contact, whose strain energy is the learned potential's, at the chemical potentials given, which are in the middle of any range that is left free, and against the pure element for any added atoms. That with no reservoir has each cell at the potentials that favour it least, of those that the two crystals allow. A relaxation has settled once its forces are under 0.12 eV/Å and the next step promises under 0.03 eV, or once they are under 0.35 eV/Å and two steps have gained under 0.03 eV.", "check_against_measurements": {"summary": "This method failed its comparison with measurements on such contacts. Against 47 published barriers of cleanly laid contacts on III–V crystals, nearly all pure metals and two on an antimony-covered face, it was 0.30 eV off (root mean square), and 0.19 eV too low on average. The difference between two contacts on one crystal was 0.22 eV off, which is worse than the 0.17 eV of predicting none, though the difference between two semiconductors under one metal did beat that. These compounds, the ordered alloys and interface energies are unchecked. So these values are this method's, and aren't known to be a real contact's.", "properties": {}}, "notes": ["with one cell, the barrier is that of the arrangement found, and another search could give a different one", "every interface is clean and at 0 K; the search lets the outer 3 to 4 Å of each crystal mix, which for a reactive metal can take up most or all of the contact, as that may be only 11 Å thick", "the search is short and can miss the lowest arrangement, and the barriers have no image lowering or band bending", "the k-mesh is shifted to leave out the zone's centre, so states at a band's very edge aren't sampled; a negative barrier means that the Fermi level lies in the band, and its size is rough", "VASP supplied the band edges' small steps from the k-mesh to the true extrema, and the spin–orbit shift"], "electron_barrier_eV": 0.98, "hole_barrier_eV": 0.59, "hse06_band_gap_eV": 1.57, "interface_energy_J_per_m2": 0.75, "interface_energy_with_no_reservoir_J_per_m2": 1.16, "values_are": "means over the cells", "cells_without_a_result": 0, "barrier_standard_error_eV": 0.14, "barrier_standard_error_is": "from the 0.14 eV by which such a contact's cells usually scatter", "chemical_potentials_against_the_elements_eV": {"Al": -0.27, "Sb": -0.27, "V": -0.41, "Ni": -0.2, "Ga": -0.41}, "cells": [{"contact_face": "(100)", "contact_strains_percent": [-3.7, -3.7], "area_angstrom2": 76.4, "formula": "Al38Ga24Ni52Sb34V21", "electron_barrier_eV": 0.98, "hole_barrier_eV": 0.59, "interface_energy_J_per_m2": 0.75, "rough_electron_barriers_at_the_semiconductors_upper_and_lower_faces_from_the_field_in_its_middle_eV": [1.03, 0.93], "k_mesh": [4, 4, 1], "largest_force_eV_per_angstrom": 0.098, "relaxation_settled": true, "thickest_mixed_layer_angstrom": 1.4, "contact_atoms": 97, "contact_atoms_over_3.6_angstrom_from_the_semiconductors": 59, "structure_from_the_learned_potential": {"lattice_angstrom": [[8.74, 0.0, 0.0], [0.0, 8.74, 0.0], [2.743, -0.747, 41.558]], "species": ["Ni", "Ni", "Ni", "Ni", "Ni", "Ni", "Ni", "Ni", "Ni", "Ni", "Ga", "Ga", "Ga", "V", "V", "V", "V", "Ga", "Ga", "V", "Ni", "Ni", "Ni", "Ni", "Ni", "Ni", "Ni", "Ni", "Ni", "Ni", "Ni", "Al", "Al", "Al", "Sb", "Al", "Sb", "Al", "Sb", "Sb", "Sb", "Sb", "Al", "Al", "Al", "Al", "Sb", "Sb", "Sb", "Sb", "Al", "Al", "Al", "Al", "Sb", "Sb", "Sb", "Sb", "Al", "Al", "Al", "Al", "Sb", "Sb", "Sb", "Sb", "Al", "Al", "Al", "Al", "Sb", "Sb", "Sb", "Sb", "Al", "Al", "Al", "Al", "Sb", "Sb", "Sb", "Sb", "Al", "Al", "Al", "Al", "Sb", "Sb", "Sb", "Sb", "Al", "Al", "Al", "Al", "Sb", "Sb", "Sb", "Sb", "Ni", "Ga", "Al", "V", "Al", "Al", "Ga", "Al", "Ga", "Al", "Ga", "Ni", "Ni", "Ni", "Ni", "Ni", "Ni", "Ni", "Ni", "Ni", "Ni", "V", "Ga", "Ga", "V", "Ga", "Ga", "V", "Ga", "V", "V", "Ni", "Ni", "Ni", "Ni", "Ni", "Ni", "Ni", "Ni", "Ni", "Ni", "V", "V", "V", "V", "V", "Ga", "Ga", "Ga", "Ga", "Ga", "Ni", "Ni", "Ni", "Ni", "Ni", "Ni", "Ni", "Ni", "Ni", "Ni", "V", "V", "V", "V", "V", "Ga", "Ga", "Ga", "Ga", "Ga"], "cartesian_positions_angstrom": [[5.005, 1.304, -16.939], [4.162, 7.464, -16.93], [7.597, 0.447, -16.931], [5.858, 3.969, -16.805], [1.522, 8.345, -16.872], [8.525, 3.068, -16.791], [6.729, 6.621, -16.858], [3.227, 4.808, -16.719], [0.655, 5.66, -16.749], [2.363, 2.205, -16.748], [5.021, 5.768, -15.337], [6.702, 2.151, -15.369], [8.47, 7.501, -15.359], [7.609, 4.821, -15.317], [2.407, 6.655, -15.325], [4.147, 3.022, -15.301], [0.591, 1.276, -15.308], [3.343, 0.409, -15.321], [1.485, 3.922, -15.194], [5.866, 8.368, -15.29], [2.419, 2.065, -13.964], [0.693, 5.831, -13.936], [3.335, 4.918, -13.887], [6.821, 6.509, -13.87], [1.504, 8.306, -13.843], [8.288, 3.034, -13.823], [5.858, 3.925, -13.807], [7.614, 0.508, -13.753], [3.976, 7.408, -13.671], [5.04, 1.397, -13.6], [1.486, 3.936, -12.482], [7.877, 4.906, -12.418], [3.84, 3.092, -12.369], [5.078, 5.606, -12.326], [5.898, 8.185, -12.206], [2.22, 6.399, -12.171], [0.777, 1.456, -12.142], [6.637, 2.365, -11.975], [2.122, 8.401, -10.199], [2.308, 4.413, -10.141], [6.641, 4.461, -10.055], [6.567, 0.545, -9.748], [4.245, 0.084, -8.538], [4.424, 4.432, -8.514], [0.113, 4.297, -8.516], [0.079, 8.583, -8.496], [4.376, 6.626, -6.984], [4.345, 2.243, -6.96], [0.004, 6.452, -6.932], [0.026, 2.096, -6.988], [6.555, 2.185, -5.408], [6.555, 6.555, -5.408], [2.185, 2.185, -5.408], [2.185, 6.555, -5.408], [6.555, 4.37, -3.863], [6.555, 0.0, -3.863], [2.185, 4.37, -3.863], [2.185, 0.0, -3.863], [0.0, 0.0, -2.318], [0.0, 4.37, -2.318], [4.37, 0.0, -2.318], [4.37, 4.37, -2.318], [0.0, 2.185, -0.772], [0.0, 6.555, -0.772], [4.37, 2.185, -0.772], [4.37, 6.555, -0.772], [2.185, 6.555, 0.772], [2.185, 2.185, 0.772], [6.555, 6.555, 0.772], [6.555, 2.185, 0.772], [2.185, 0.0, 2.318], [2.185, 4.37, 2.318], [6.555, 0.0, 2.318], [6.555, 4.37, 2.318], [4.37, 4.37, 3.863], [4.37, 0.0, 3.863], [0.0, 4.37, 3.863], [0.0, 0.0, 3.863], [4.37, 6.555, 5.408], [4.37, 2.185, 5.408], [0.0, 6.555, 5.408], [0.0, 2.185, 5.408], [6.553, 2.215, 6.957], [6.558, 6.539, 6.933], [2.182, 2.168, 6.944], [2.187, 6.566, 6.958], [6.561, 8.727, 8.461], [2.13, 4.355, 8.481], [6.529, 4.399, 8.535], [2.232, 0.006, 8.534], [8.736, 0.092, 9.984], [4.29, 4.291, 10.026], [8.724, 4.452, 10.082], [4.437, 8.644, 10.079], [4.668, 2.123, 11.554], [0.064, 2.236, 11.589], [8.718, 6.67, 11.587], [4.222, 6.44, 11.588], [2.418, 2.35, 12.724], [2.408, 6.728, 13.672], [6.886, 2.308, 13.801], [8.409, 7.45, 14.008], [5.219, 5.89, 13.981], [3.417, 0.601, 14.026], [1.614, 4.084, 14.046], [4.198, 3.214, 14.077], [6.028, 8.452, 14.094], [0.768, 1.371, 14.101], [7.781, 4.991, 14.171], [5.982, 4.02, 15.333], [1.63, 8.304, 15.362], [3.421, 5.063, 15.461], [4.192, 7.561, 15.474], [0.879, 5.858, 15.475], [7.754, 0.641, 15.51], [2.499, 2.319, 15.564], [5.146, 1.484, 15.568], [8.587, 3.174, 15.588], [6.809, 6.701, 15.656], [4.268, 3.238, 17.061], [3.339, 0.548, 17.024], [8.656, 7.576, 17.003], [0.747, 1.42, 17.052], [5.107, 5.802, 17.097], [1.647, 4.106, 17.058], [2.513, 6.707, 17.101], [6.85, 2.353, 17.096], [7.735, 4.954, 17.106], [5.982, 8.45, 17.11], [4.236, 7.6, 18.607], [0.749, 5.862, 18.597], [5.994, 4.084, 18.643], [2.494, 2.312, 18.531], [7.772, 0.55, 18.566], [8.648, 3.19, 18.55], [5.075, 1.448, 18.554], [1.604, 8.441, 18.627], [6.914, 6.726, 18.56], [3.363, 4.962, 18.626], [5.127, 5.85, 20.117], [1.618, 4.06, 20.108], [6.885, 2.318, 20.097], [3.373, 0.594, 20.134], [8.603, 7.58, 20.17], [0.756, 1.464, 20.131], [6.006, 8.458, 20.122], [2.496, 6.705, 20.149], [7.756, 4.957, 20.113], [4.23, 3.189, 20.096], [1.661, 8.471, 21.672], [6.823, 6.68, 21.683], [3.372, 4.925, 21.633], [8.611, 3.214, 21.67], [5.14, 1.486, 21.634], [5.986, 4.072, 21.601], [2.507, 2.356, 21.671], [7.73, 0.639, 21.689], [4.253, 7.57, 21.674], [0.769, 5.766, 21.658], [2.518, 6.674, 23.18], [7.727, 4.93, 23.18], [4.262, 3.208, 23.199], [0.758, 1.488, 23.179], [5.976, 8.474, 23.167], [6.837, 2.366, 23.226], [3.395, 0.611, 23.192], [8.627, 7.563, 23.107], [5.108, 5.783, 23.212], [1.642, 4.079, 23.24]]}, "structure_relaxed_in_r2scan": {"lattice_angstrom": [[8.74, 0.0, 0.0], [0.0, 8.74, 0.0], [2.748, -0.752, 41.6]], "species": ["Ni", "Ni", "Ni", "Ni", "Ni", "Ni", "Ni", "Ni", "Ni", "Ni", "Ga", "Ga", "Ga", "V", "V", "V", "V", "Ga", "Ga", "V", "Ni", "Ni", "Ni", "Ni", "Ni", "Ni", "Ni", "Ni", "Ni", "Ni", "Ni", "Al", "Al", "Al", "Sb", "Al", "Sb", "Al", "Sb", "Sb", "Sb", "Sb", "Al", "Al", "Al", "Al", "Sb", "Sb", "Sb", "Sb", "Al", "Al", "Al", "Al", "Sb", "Sb", "Sb", "Sb", "Al", "Al", "Al", "Al", "Sb", "Sb", "Sb", "Sb", "Al", "Al", "Al", "Al", "Sb", "Sb", "Sb", "Sb", "Al", "Al", "Al", "Al", "Sb", "Sb", "Sb", "Sb", "Al", "Al", "Al", "Al", "Sb", "Sb", "Sb", "Sb", "Al", "Al", "Al", "Al", "Sb", "Sb", "Sb", "Sb", "Ni", "Ga", "Al", "V", "Al", "Al", "Ga", "Al", "Ga", "Al", "Ga", "Ni", "Ni", "Ni", "Ni", "Ni", "Ni", "Ni", "Ni", "Ni", "Ni", "V", "Ga", "Ga", "V", "Ga", "Ga", "V", "Ga", "V", "V", "Ni", "Ni", "Ni", "Ni", "Ni", "Ni", "Ni", "Ni", "Ni", "Ni", "V", "V", "V", "V", "V", "Ga", "Ga", "Ga", "Ga", "Ga", "Ni", "Ni", "Ni", "Ni", "Ni", "Ni", "Ni", "Ni", "Ni", "Ni", "V", "V", "V", "V", "V", "Ga", "Ga", "Ga", "Ga", "Ga"], "cartesian_positions_angstrom": [[5.01, 1.282, -16.924], [4.174, 7.492, -16.935], [7.569, 0.446, -16.911], [5.85, 3.954, -16.826], [1.514, 8.362, -16.852], [8.479, 3.053, -16.804], [6.732, 6.654, -16.851], [3.25, 4.814, -16.767], [0.624, 5.678, -16.754], [2.37, 2.166, -16.768], [5.018, 5.771, -15.346], [6.692, 2.157, -15.342], [8.468, 7.504, -15.347], [7.582, 4.811, -15.312], [2.412, 6.646, -15.349], [4.137, 3.036, -15.334], [0.58, 1.294, -15.315], [3.341, 0.41, -15.3], [1.473, 3.921, -15.254], [5.861, 8.367, -15.28], [2.406, 2.104, -13.986], [0.687, 5.793, -13.964], [3.299, 4.911, -13.936], [6.808, 6.511, -13.867], [1.489, 8.324, -13.876], [8.292, 3.082, -13.818], [5.841, 3.935, -13.77], [7.61, 0.495, -13.739], [3.954, 7.408, -13.658], [5.051, 1.411, -13.599], [1.472, 3.95, -12.461], [7.868, 4.95, -12.392], [3.842, 3.102, -12.386], [5.018, 5.631, -12.358], [5.872, 8.205, -12.224], [2.206, 6.404, -12.214], [0.764, 1.447, -12.172], [6.653, 2.381, -11.981], [2.079, 8.368, -10.213], [2.325, 4.414, -10.15], [6.712, 4.504, -10.017], [6.545, 0.549, -9.752], [4.227, 0.076, -8.538], [4.452, 4.442, -8.554], [0.152, 4.272, -8.494], [0.046, 8.564, -8.489], [4.366, 6.612, -6.979], [4.344, 2.252, -6.97], [0.009, 6.439, -6.916], [0.028, 2.076, -6.966], [6.555, 2.185, -5.408], [6.555, 6.555, -5.408], [2.185, 2.185, -5.408], [2.185, 6.555, -5.408], [6.555, 4.37, -3.863], [6.555, 0.0, -3.863], [2.185, 4.37, -3.863], [2.185, 0.0, -3.863], [0.0, 0.0, -2.318], [0.0, 4.37, -2.318], [4.37, 0.0, -2.318], [4.37, 4.37, -2.318], [0.0, 2.185, -0.772], [0.0, 6.555, -0.772], [4.37, 2.185, -0.772], [4.37, 6.555, -0.772], [2.185, 6.555, 0.772], [2.185, 2.185, 0.772], [6.555, 6.555, 0.772], [6.555, 2.185, 0.772], [2.185, 0.0, 2.318], [2.185, 4.37, 2.318], [6.555, 0.0, 2.318], [6.555, 4.37, 2.318], [4.37, 4.37, 3.863], [4.37, 0.0, 3.863], [0.0, 4.37, 3.863], [0.0, 0.0, 3.863], [4.37, 6.555, 5.408], [4.37, 2.185, 5.408], [0.0, 6.555, 5.408], [0.0, 2.185, 5.408], [6.549, 2.21, 6.97], [6.56, 6.558, 6.941], [2.184, 2.166, 6.943], [2.186, 6.572, 6.951], [6.536, 8.734, 8.482], [2.13, 4.363, 8.448], [6.539, 4.412, 8.523], [2.227, 0.004, 8.516], [8.737, 0.082, 9.988], [4.283, 4.327, 9.998], [8.746, 4.45, 10.07], [4.4, 8.65, 10.111], [4.65, 2.171, 11.524], [0.083, 2.237, 11.575], [8.736, 6.661, 11.555], [4.152, 6.445, 11.625], [2.418, 2.344, 12.72], [2.426, 6.716, 13.777], [6.886, 2.31, 13.819], [8.396, 7.448, 13.952], [5.247, 5.894, 14.001], [3.388, 0.588, 14.055], [1.611, 4.085, 14.096], [4.206, 3.203, 14.06], [6.021, 8.451, 14.1], [0.765, 1.429, 14.112], [7.771, 4.984, 14.19], [5.969, 4.0, 15.365], [1.579, 8.333, 15.37], [3.432, 5.05, 15.445], [4.204, 7.567, 15.488], [0.84, 5.872, 15.504], [7.783, 0.614, 15.463], [2.509, 2.318, 15.577], [5.129, 1.474, 15.552], [8.578, 3.161, 15.596], [6.863, 6.73, 15.668], [4.271, 3.22, 17.051], [3.336, 0.543, 17.037], [8.649, 7.586, 17.034], [0.74, 1.412, 17.055], [5.115, 5.808, 17.068], [1.647, 4.106, 17.058], [2.513, 6.713, 17.056], [6.85, 2.322, 17.09], [7.737, 4.94, 17.129], [5.982, 8.462, 17.127], [4.235, 7.58, 18.6], [0.753, 5.851, 18.593], [5.988, 4.085, 18.607], [2.496, 2.316, 18.543], [7.764, 0.561, 18.603], [8.655, 3.168, 18.554], [5.066, 1.454, 18.586], [1.616, 8.43, 18.642], [6.889, 6.716, 18.562], [3.376, 4.978, 18.594], [5.118, 5.831, 20.143], [1.629, 4.062, 20.114], [6.872, 2.341, 20.129], [3.375, 0.591, 20.146], [8.602, 7.563, 20.156], [0.762, 1.46, 20.145], [5.993, 8.45, 20.137], [2.498, 6.689, 20.157], [7.744, 4.948, 20.116], [4.23, 3.209, 20.106], [1.664, 8.458, 21.669], [6.812, 6.672, 21.698], [3.373, 4.921, 21.673], [8.617, 3.214, 21.677], [5.128, 1.491, 21.646], [5.98, 4.078, 21.652], [2.513, 2.358, 21.686], [7.731, 0.635, 21.68], [4.245, 7.562, 21.69], [0.759, 5.758, 21.662], [2.506, 6.686, 23.198], [7.738, 4.936, 23.203], [4.249, 3.199, 23.252], [0.75, 1.475, 23.178], [5.982, 8.471, 23.176], [6.844, 2.345, 23.24], [3.381, 0.601, 23.217], [8.629, 7.564, 23.11], [5.103, 5.798, 23.256], [1.632, 4.082, 23.267]]}}], "notes_on_the_results": {"notes": ["the search could add or remove atoms at the chemical potentials given, as if from a reservoir, and the interface energy includes what that gained; had the two crystals been their only source, with pure elements left over, the same cells would give 1.16 J/m², or less if those elements reacted in turn"]}, "run_times": ["structure search with the learned potential PET-MAD (169 atoms): 929 s on 16 vCPUs (AMD EPYC).", "r²SCAN relaxation in our DFT code (169 atoms): 268 s on 16 vCPUs (Intel Xeon).", "r²SCAN single point in our DFT code (169 atoms): 598 s on 60 vCPUs (AMD EPYC)."]}